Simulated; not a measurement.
{"formula": "Sr3GeS4", "space_group": "Pmm2", "property": "effective masses", "method": {"name": "r²SCAN+rVV10 without spin–orbit coupling or phonons, as the bare bands' conductivity masses, averaged over each edge's carriers at 300 K", "program": "The DFT code and BoltzTraP2 26.3.1", "known_error": "In our tests against HSE06 with spin–orbit coupling, r²SCAN's mean masses were 8% off for the electrons of 12 semiconductors and 13% off for the holes of nine, which were mostly too light."}, "notes": ["A carrier's mass is the harmonic mean over directions.", "The distance to the next band is the least at one k-point, among the states within 0.1 eV of the edge.", "Coordinates of k are in the reciprocal axes of the conventional cell.", "The remaining notes are on the crystal's structure and ground state.", "The gap in r²SCAN+rVV10 is typically 20 to 30% too narrow, by our tests."], "caution": "The crystal's structure or ground state is in some doubt; see the notes after the results.", "structure": {"cell": {"a": 4.132, "b": 11.753, "c": 4.268}, "sites": [["Sr", "1a", 0, 0, 0], ["Sr", "2h", 0.5, 0.257, 0.5016], ["Ge", "1b", 0, 0.5, 0.989], ["S", "1c", 0.5, 0, 0.5005], ["S", "1d", 0.5, 0.5, 0.6446], ["S", "2g", 0, 0.2578, 1.0004]], "relaxed_in": "r²SCAN+rVV10", "starting_structure": "a calculated one from the Open Quantum Materials Database"}, "values": {"electron_mass_mₑ": 0.69, "electron_masses_by_direction_mₑ": {"along c": 0.38, "along a": 0.6, "along b": 20}, "electron_density_of_states_mass_mₑ": 1.5, "effective_density_of_conduction_states_at_300_K_per_cm3": 4.8e+19, "conduction_bottom_at": "near k = (0.04, 0, 0.5)", "distance_to_the_next_conduction_band_eV": 1.74, "hole_mass_mₑ": 0.76, "hole_masses_by_direction_mₑ": {"along a": 0.4, "along c": 0.8, "along b": 5.0}, "hole_density_of_states_mass_mₑ": 1.5, "effective_density_of_valence_states_at_300_K_per_cm3": 4.8e+19, "valence_top_at": "near k = (0.08, 0.5, 0.5)", "distance_to_the_next_valence_band_eV": 1.15}, "ground_state": {"method": "r²SCAN+rVV10", "program": "dft", "energy_above_hull_meV_per_atom": 87, "magnetic_order": "none"}, "notes_on_the_results": {"notes": ["The remaining notes are on the crystal's structure and ground state.", "Another structure of this formula, one from Alexandria in space group Pmn2_1, lies 31 meV per atom below the crystal."]}, "run_times": {"this_property": ["r²SCAN+rVV10 single point with band energies, 2 runs (8 atoms, 50 k-points): 13 s (bands at 1 k-point) and 16 s (bands at 60 k-points) on 4 vCPUs.", "r²SCAN+rVV10 single point with band energies, 5 runs (8 atoms, 50 k-points): from 8 s (bands at 256 k-points) to 22 s (bands at 320 k-points) on 16 vCPUs (AMD EPYC), summing to 72 s.", "BoltzTraP2, band interpolation and Boltzmann transport (8 atoms, 2 bands, 721 irreducible k-points): 26 s on 4 vCPUs (AMD EPYC).", "Together these used 23 vCPU-minutes."]}}